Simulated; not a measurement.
{"formula": "AlSn4", "space_group": "P2/c", "property": "relaxed structure and formation energy", "method": {"name": "r²SCAN", "program": "dft", "known_error": "On alloys and other crystals with few anions or none in our tests, it missed measured formation enthalpies by 0.05 eV per atom and volumes by 1.5% on average. Its competing phases and elements may have used any of our builds. Put on one zero, their energies agreed within 0.13 meV per atom in nine of ten, but about one magnetic run in fifty ended in another state."}, "notes": ["DFT took every step of the relaxation. No distortion of lower symmetry was looked for, except any that an order of spins or orbitals brings, so the crystal may be unstable against one.", "The values with spin–orbit coupling rest on a further run, with no atom moved. All the others leave it out.", "The hull is built from a list of measured and predicted phases of these elements, in the same method. Most of those were relaxed by a learned potential and then loosely by DFT, which in a few left the potential's cell as it was.", "The states at the Fermi level are averaged over about 0.1 eV.", "A label such as Sn1 counts that element's sites, in the structure's order.", "The formation energy is relative to fcc Al and grey Sn.", "Our list of phases has no other structure of this formula, so none was compared.", "r²SCAN puts grey tin, the reference for Sn, about 0.1 eV per atom too far below white tin, the metal (against the real difference in Mehl et al., arXiv:2010.07168). So a metal's formation energy can be about 0.1 eV too high for each Sn atom, as our fit to measured intermetallics also finds, with a wide scatter. That changes its energy above the hull only where elemental Sn is a competing phase."], "caution": "Some of these results are doubtful; see the notes after them.", "structure": {"cell": {"a": 6.913, "b": 6.448, "c": 6.478, "beta": 114.96}, "sites": [["Al", "2e", 0, 0.2309, 0.25], ["Sn", "4g", 0.2618, 0.4461, 0.6699], ["Sn", "4g", 0.2939, 0.084, 0.0158]], "relaxed_in": "r²SCAN", "before_relaxation": {"source": "a calculated one from the Alexandria database", "space_group": "P2/c", "cell": {"a": 6.746, "b": 6.372, "c": 6.665, "beta": 112.42}, "sites": [["Al", "2e", 0, 0.2378, 0.25], ["Sn", "4g", 0.2594, 0.4264, 0.681], ["Sn", "4g", 0.2883, 0.0785, 0.0329]]}}, "values": {"formation_energy_eV_per_atom": 0.199, "energy_above_hull_meV_per_atom": 199, "cohesive_energy_eV_per_atom": 3.13, "band_gap_eV": 0.0, "states_at_fermi_level_per_eV_per_atom": 0.46, "unenhanced_sommerfeld_coefficient_mJ_per_K2_per_mol_of_atoms": 1.09, "density_g_per_cm3": 6.37, "volume_Å3_per_atom": 26.18, "magnetic_order": "none", "formation_energy_with_spin_orbit_eV_per_atom": 0.202, "band_gap_with_spin_orbit_eV": 0.0, "states_at_fermi_level_with_spin_orbit_per_eV_per_atom": 0.46, "dimensions_of_bonding": 3, "is_polar": false, "nearest_neighbours_Å": {"Al–Sn": 2.87}, "neighbours": {"Al": "8 Sn at 2.87 to 3.15 Å", "Sn1": "2 Al at 2.91 and 2.95 Å and 7 Sn at 3.01 to 3.59 Å", "Sn2": "2 Al at 2.87 and 3.15 Å and 7 Sn at 3.13 to 3.59 Å"}, "lowest_mixture_of_other_formulas": [{"formula": "Sn", "share_of_atoms": 0.8}, {"formula": "Al", "share_of_atoms": 0.2}], "energy_above_that_mixture_meV_per_atom": 199, "lower_form_from_a_second_start": {"space_group": "C2/m", "cell": {"a": 6.346, "b": 6.613, "c": 7.142, "beta": 113.82}, "sites": [["Al", "2a", 0, 0, 0], ["Sn", "8j", 0.0906, 0.2696, 0.7297]]}}, "notes_on_the_results": {"notes": ["Started from a learned potential's guess instead, DFT relaxes the crystal into another form, with space group C2/m and 27.42 Å³ per atom, which is 18 meV per atom lower, and which the energy above the hull doesn't count.", "Neighbours in that form: Al has 8 Sn (4 at 2.85 and 4 at 2.96 Å) [cube]. Sn has 2 Al at 2.85 and 2.96 Å and 6 Sn at 3.01 to 3.57 Å.", "The other values and the later notes are of the crystal, and not of that form.", "No moments survive from a start with parallel spins."]}, "run_times": {"relaxation_and_ground_state": ["The learned potential PET-MAD, first guess at the structure, which DFT may not use (10 atoms): 48 s on 4 vCPUs (AMD EPYC).", "r²SCAN single point, 4 runs (10 atoms): from 12 s (120 k-points, light settings) to 19 s (36 k-points, spin-polarised) on 4 vCPUs (Intel Xeon), summing to 61 s.", "r²SCAN single point, 3 runs (10 atoms): from 6 s (120 k-points, spin-polarised, light settings) to 12 s (336 k-points) on 16 vCPUs (Intel Xeon), summing to 30 s.", "r²SCAN relaxation, 6 runs (10 atoms): from 12 s (64 k-points, 6 steps) to 47 s (336 k-points, 12 steps) on 16 vCPUs, summing to 2.6 min.", "r²SCAN single point with band energies (10 atoms, 180 k-points, bands at 255 k-points): 37 s on 16 vCPUs (Intel Xeon).", "r²SCAN single point with density of states (10 atoms, 72 k-points, 576-point k-mesh for the density of states): 12 s on 16 vCPUs (Intel Xeon).", "r²SCAN+SOC single point with density of states (10 atoms, 72 k-points, 576-point k-mesh for the density of states): 35 s on 16 vCPUs (Intel Xeon).", "Together these used 79 vCPU-minutes."]}}